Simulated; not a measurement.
{"formula": "Au2TeS", "space_group": "Cm", "property": "one free layer's structure and bands, and the energy to peel it off the crystal", "method": {"name": "r²SCAN+rVV10", "program": "dft", "known_error": "In our tests its exfoliation energies lay within the wide scatter of measurements for three crystals and 35% under the one measurement for a fourth, the gaps of 11 monolayers were on average a fifth narrower than tunnelling spectra give on a substrate (which itself narrows them), and the ionisation energies of three dichalcogenides were within 0.15 eV of the usual values on a substrate, so that with the narrow gaps their affinities came out 0.4 to 0.6 eV too large, while wide-gap BN's ionisation energy was 1.5 eV too small."}, "notes": ["Energies are for each Å² that the layer has in the crystal.", "A layer's two faces differ, and the crystal's layers all point one way, so the free layer's energy includes that of the field across it, which the crystal lacks.", "X lies along the layer's a, and Y along its b.", "Here k is in the reciprocal vectors of the layer's cell.", "The layer is polar, so its ionisation energies and affinities are for its lower face and then its upper one, by the heights in its structure.", "The layer's values leave out spin–orbit coupling, which can narrow a gap by several tenths of an eV, and move its edges, where they have Au or Te states.", "The layer was relaxed with about 14 Å of vacuum between its images, keeping its symmetry, and wasn't tested for distortions or unstable vibrations. Its cell is converged to about 0.3% by its stress, with any steps made between relaxations in fixed cells.", "The space group and the ground state are the bulk crystal's, as are the sizes of the errors in the later notes, though their warnings about the method hold for the layer too."], "caution": "Some of these results are doubtful; see the notes after them.", "structure": {"free_layer": {"layer_group_in_its_standard_setting": "pm11", "cell": {"a": 3.695, "b": 6.034, "gamma": 90.0}, "columns": ["element", "x", "y", "height_Å"], "atoms": [["Au", 0.0, 0.0958, -0.108], ["Au", 0.5, 0.5604, -0.057], ["Te", 0.5, 0.9106, 1.379], ["S", 0.5, 0.2473, -1.379]], "relaxed_in": "r²SCAN+rVV10"}, "bulk_crystal": {"cell": {"a": 8.349, "b": 3.752, "c": 6.425, "beta": 106.37}, "sites": [["Au", "2a", 0, 0, 0], ["Au", "2a", 0.5007, 0, 0.5346], ["Te", "2a", 0.6725, 0, 0.2565], ["S", "2a", 0.3514, 0, 0.7906]], "relaxed_in": "r²SCAN+rVV10", "starting_structure": "a calculated one from the Open Quantum Materials Database"}}, "values": {"exfoliation_energy_meV_per_Å2": 28.3, "exfoliation_energy_meV_per_atom": 170, "layer_band_gap_eV": 1.24, "layer_gap_is_direct": false, "layer_least_direct_gap_eV": 1.69, "layer_valence_top_at": "a point near k = (0.08, 0.5)", "layer_conduction_bottom_at": "a point 0.5 of the way from Γ to X", "layer_ionisation_energy_eV": [6.35, 5.39], "layer_electron_affinity_eV": [5.11, 4.15], "layer_step_in_vacuum_level_eV": 0.96, "layer_magnetic_order": "none", "layer_thickness_between_outermost_nuclei_Å": 2.76, "layer_strain_when_freed_percent": {"least": -6.1, "greatest": -1.5}, "layer_spacing_in_the_crystal_Å": 4.01, "shortest_contact_between_layers_Å": 3.39}, "ground_state": {"method": "r²SCAN+rVV10", "program": "dft", "energy_above_hull_meV_per_atom": 25, "magnetic_order": "none"}, "notes_on_the_results": {"notes": ["Where the edges lie is less sure than the gap, since other valleys may come close.", "The layer's gap in HSE06 isn't given, since that is set up only for a layer with a gap of its own whose two faces' vacuum levels differ by under 0.5 eV.", "In the DFT code's r²SCAN+rVV10, with no dipole correction, the layer's gap is 0.96 eV with spin–orbit coupling and 1.25 eV without. Without the dipole correction, the field of the layer's images can move both these results, so neither can be set against the 1.24 eV that it has with that correction.", "The gap with spin–orbit coupling isn't given as a value, since its run lacks a dipole correction.", "The shortest contact between the crystal's layers is Au–Te, which may be partly a chemical bond, unlike those in the van der Waals crystals of our tests.", "The longer bonds between the layers would make the crystal count as three-dimensional if all were about 0.1 Å shorter, so calling it layered says little about how firmly the layers hold.", "The remaining notes are on the crystal's structure and ground state.", "The ground state's bands, in r²SCAN+rVV10, touch or overlap only slightly, and that functional can close a real gap."]}, "run_times": {"this_property": ["r²SCAN+rVV10 single point, 3 runs (4 atoms, 2,295 k-points): 28 to 37 s each on 16 vCPUs (AMD EPYC), summing to 97 s.", "r²SCAN+rVV10 single point, 3 runs (4 atoms, cell with vacuum): from 7 s (24 k-points) to 23 s (135 k-points) on 4 vCPUs (AMD EPYC), summing to 38 s.", "r²SCAN+rVV10 relaxation in a fixed cell, 7 runs (4 atoms, 135 k-points, cell with vacuum): from 9 s (4 steps) to 18 s (6 steps) on 16 vCPUs (AMD EPYC), summing to 1.7 min.", "r²SCAN+rVV10 single point with band energies, 7 runs (4 atoms, 24 k-points, cell with vacuum): from 11 s (bands at 30 k-points) to 26 s (bands at 67 k-points) on 4 vCPUs (AMD EPYC), summing to 2.2 min.", "r²SCAN+rVV10+SOC single point with band energies, 2 runs (4 atoms, 16 k-points, cell with vacuum): 10 s (with a search for the band edges over many further k-points) and 11 s (bands at 16 k-points) on 16 vCPUs (AMD EPYC).", "Together these used 70 vCPU-minutes."]}}